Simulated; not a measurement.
{"formula": "Hf2NbGe2", "space_group": "P4/mbm", "property": "optical response and colour of a metal", "method": {"name": "r²SCAN", "program": "dft", "known_error": "In our tests on 21 metals, its reflectance near 633 nm missed the measured one by 4 percentage points in the median, but by 19 to 28 in copper, TiN and AuAl₂, and in an earlier test by 38 in VN."}, "notes": ["The spectrum is that of independent particles, without local fields or spin–orbit coupling. The free electrons' damping isn't calculated, but taken as 0.1 eV. The transitions between bands are smeared by 0.1 eV, and their lifetimes, which would smooth peaks and dips, are left out.", "A reflectance is a flat surface's at normal incidence, and the colour is that of its mirror reflection in daylight. They and ε are means over polarisations. The film is free-standing and has that mean ε, and the sunlight is AM1.5G. The sphere is far smaller than the wavelength, and a value for a range is a mean over photon energy.", "The lowest plasmon is taken as the first energy at which ε₁ rises through zero with an ε₂ under 2, or under 5 if that zero is sharp. The strongest peak of energy loss can lie far higher. Over 8 eV ε₁ often grazes zero, so the plasmon can be many eV wide, and another zero could have counted. Its energy hasn't been tested against measurement."], "structure": {"cell": {"a": 6.933, "c": 3.744}, "sites": [["Hf", "4g", 0.1735, 0.6735, 0], ["Nb", "2b", 0, 0, 0.5], ["Ge", "4h", 0.3703, 0.8703, 0.5]], "relaxed_in": "r²SCAN", "starting_structure": "a calculated one from the Alexandria database"}, "values": {"unscreened_plasma_energy_of_free_electrons_eV": 3.55, "least_unscreened_plasma_energy_over_polarisations_eV": 3.35, "polarisation_of_plasmon_and_onset": "none, as they are those of the mean ε", "lowest_plasmon_eV": 18.78, "interband_onset_eV": null, "reflectance_percent": {"450 nm": 43, "550 nm": 45, "633 nm": 46, "650 nm": 47}, "permittivity_at_633_nm": {"ε1": 4.2, "ε2": 16}, "interband_ε2": {"0.5 eV": 43, "0.75 eV": 30, "1 eV": 30, "1.25 eV": 27, "1.5 eV": 23, "2 eV": 16, "3 eV": 15, "5 eV": 12}, "colour_CIELAB": {"L*": 73, "a*": 1, "b*": 2, "C*": 2}, "sunlight_absorbed_by_an_opaque_piece_percent": 48, "daylight_through_a_10_nm_film_percent": 29, "width_of_hyperbolic_range_eV": 0.0, "absorption_of_a_small_sphere_in_water_um2_per_um3": {"400 to 700 nm": 13, "700 to 1350 nm": 5.7}, "mean_interband_ε2_from_800_to_2500_nm": 29}, "ground_state": {"method": "r²SCAN", "program": "dft", "energy_above_hull_meV_per_atom": 0, "magnetic_order": "none"}, "notes_on_the_results": {"notes": ["The free electrons' plasma energy is 3.55 eV (3.6 across c and 3.3 along c). The mean ε₁ first rises through zero at 0.77 eV, but with an ε₂ of 33 that is too damped to count as a plasmon. The lowest zero that is sharp, or has little loss, is the plasmon at 18.78 eV.", "The mean ε₂ of the transitions between bands is already over 1 at 0.3 eV, the lowest energy that is looked at, so no onset is given. A clear window, in which it stays under 1 just above the plasmon, is looked for only where the plasmon lies under 5 eV.", "At 633 nm, by axis, ε is 2.5 + 18i across c and 7.7 + 12i along c. Depending on the polarisation, it reflects 50% across c and 39% along c, a contrast of 10 points by the unrounded values.", "The absorption of a small sphere of it in water has no strong, clear peak between 0.5 and 5 eV, but rises to 40 μm² per μm³ by 5 eV. The sphere's plasmon needs ε₁ near −3.5 and a small ε₂.", "From 5.76 eV to 6.39 eV, ε₁ is negative for one polarisation and positive for another, and that is the widest of several such stretches. But to count as hyperbolic it has to be larger in size than ε₂ in both, and no such range is 0.05 eV wide. Within that stretch it comes nearest at 6.00 eV, where ε is 1.2 + 11i across c and −1.0 + 10i along c."]}, "run_times": {"this_property": ["r²SCAN single point with independent-particle optics (10 atoms, 350 k-points, 175-point k-mesh for the optics, 177 bands, k·p interpolation between the k-points): 74 s on 4 vCPUs (AMD EPYC)."]}}